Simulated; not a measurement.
{"step": "TaBr3* → TaBr2* + Br*", "face": "Al₃Ta(110)", "about": "Part of a network of reactions for the thermal atomic layer deposition of Al3Ta on itself. The slab was cut from the crystal at rev-vdW-DF2's lattice (a = 3.846, c = 8.550 Å), and is 8.1 Å thick, with its lowest 57% of atoms held and Al outermost. In rev-vdW-DF2 it had the lowest surface energy of 23 endings of 9 low-index faces that aren't polar, each in its smallest cell, at chemical potentials midway between those of the film's equilibria with its two neighbouring solids. In rev-vdW-DF2's tests of this slab with Cl, CO and an adatom, a finer k-mesh than the energies' moved an energy of adsorption by up to 0.01 eV (0.7%), a wider cell (where the site was the same) by 0.01 eV (0.6%), and more held layers by 0.04 eV (2.3%), where the percentages are of those energies' mean size.", "method": "Plane-wave PAW DFT in our DFT code. rev-vdW-DF2 made the structures and vibrations, from starts that learned potentials proposed, and r²SCAN+rVV10, optB88-vdW and RPBE are single points on those structures. optB88-vdW is close kin to rev-vdW-DF2, so their agreement shows little, and RPBE has no dispersion, so it binds large fragments too weakly. A star marks what is adsorbed. Each fragment is alone in its cell on a clean face, where a film that grows is crowded and rough. Energies are electronic, with no zero-point energy unless they say so. The slab is Al66Ta18, with its lowest 48 atoms held, in a cell of 1.40 nm² by 25 Å, with a dipole correction. Its k-mesh is 2×2 shifted for structures and 3×3 for energies, which are extrapolated from a Gaussian smearing of 0.2 eV. Each energy had a search for lower electronic states. rev-vdW-DF2's also tested for a magnet, and the other methods have spin only where it found one. Wavenumbers are with the slab held still, so by the reduced mass the stretch of a bond to one of its atoms is too low, by up to about half where that atom is much the lighter. Reactants and products are each at their lowest found, and apart, from runs that aren't among those timed here. Atoms count as bonded within 1.22 times the sum of their covalent radii plus 0.1 Å, and hollows of different stacking aren't told apart.", "search": "The learned potential PET-MAD began 18 scans and 40 guesses with the bonds half made, and refined the lowest, which it also tried at 24 other places. Another learned potential climbed from 32 copies of the lowest tops. DFT tried 4 of the lowest paths, and a lower one may exist. Moves between sites and conformers are taken to be faster than the step. One calculator jumped between all these structures, which is the likely cause of any warning on its trajectory's energy.", "known_errors": ["Against 15 barriers of small molecules on Ru, Rh, Ir and NiAl, derived from measurements (three are those of functionals that match molecular beams, one of them RPBE), the mean absolute error was 0.41 eV (46% of the mean size) in rev-vdW-DF2, 0.50 (55%) in r²SCAN+rVV10, 0.35 (39%) in optB88-vdW and 0.16 (18%) in RPBE. On average rev-vdW-DF2 put the 7 from the gas 0.56 eV (77%) too low, the 5 splittings on the surface 0.29 eV (31%) too low and the 3 recombinations 0.28 eV (22%) too high. In rev-vdW-DF2, 29 differences between them of over 0.2 eV (0.87 on average) were 58% off, and 86% had the right sign. So rev-vdW-DF2 missed our pass mark (0.2 eV and 25%, with differences under 50% off and 85% right in sign). RPBE met it. Trends between faces are barely tested. No measured case had a halogen, a precursor or a large ligand, or was on Mo or a silicide.", "In all 26 whole reactions that were checked against tabulated enthalpies (of metal halides, carbonyls and RuO₄), all four methods put the way from the gaseous precursor to the film too far uphill, by a mean 1.6 to 1.9 eV a molecule (47% to 57% of the mean size). Their spread doesn't show this error, and how it's shared among the steps is unknown.", "A random 162 steps were searched again on PET-MAD alone, about three times as hard and from another seed. In rev-vdW-DF2 its top was over 0.1 eV lower (about 14% of a typical barrier) in 24, and that much higher in 11. Only 10 of the lower ones were converged saddles that lead to the products, and those were at most 0.5 eV lower.", "As a test of the program alone, VASP made r²SCAN+rVV10 single points on the same structures for 1099 steps of smaller fragments without spin. Its barriers differed from our DFT code's by a mean 0.004 eV (0.6% of their mean size), and by at most 0.03."], "outcome": "The top is a saddle that was converged on DFT's forces, with a negative curvature along its mode. DFT relaxations from its two sides gave the structures before and after it. Those could stop at 0.05 eV/Å, so either may be a shelf and no true minimum.", "top_above_the_reactants_eV": {"rev-vdW-DF2": 0.29, "r²SCAN+rVV10": 0.33, "optB88-vdW": 0.28, "RPBE": 0.24, "range": "0.09 eV, 32% of their mean size (0.05 eV without RPBE)"}, "reaction_energy_eV": {"rev-vdW-DF2": -0.07, "r²SCAN+rVV10": -0.01, "optB88-vdW": -0.09, "RPBE": -0.21, "range": "0.20 eV, of values near zero (0.08 eV without RPBE)", "signs": "too near zero to tell"}, "rates": {"about": "By transition-state theory, at kT/h over the highest in free energy of the top and the two sides, with no tunnelling, diffusion or count of equivalent paths. Where two fragments meet, a constant is per site, and is to be multiplied by both coverages. The adsorbate's atoms vibrate harmonically on a rigid slab, with imaginary modes and those under 50 cm⁻¹ raised to that, which understates the entropy of what is loosely bound.", "°C": [200, 300, 400], "forward": {"rev-vdW-DF2_zero_point_change_to_the_top_eV": -0.01, "rev-vdW-DF2_prefactor_over_the_top_at_300_°C_per_s": "3.4e+12", "log10_rate_constant_per_s": {"rev-vdW-DF2": [9.5, 10.0, 10.4], "r²SCAN+rVV10": [9.1, 9.7, 10.1], "optB88-vdW": [9.6, 10.1, 10.5], "RPBE": [10.0, 10.4, 10.8], "range": [0.9, 0.7, 0.7], "range_without_RPBE": [0.5, 0.4, 0.4]}}, "backward": {"rev-vdW-DF2_zero_point_change_to_the_top_eV": 0.0, "rev-vdW-DF2_prefactor_over_the_top_at_300_°C_per_s": "1.0e+12", "log10_rate_constant_per_s": {"rev-vdW-DF2": [8.2, 8.9, 9.3], "r²SCAN+rVV10": [8.4, 9.0, 9.5], "optB88-vdW": [8.1, 8.8, 9.3], "RPBE": [7.2, 8.0, 8.6], "range": [1.2, 1.0, 0.9], "range_without_RPBE": [0.3, 0.2, 0.2]}}}, "in_rev-vdW-DF2": {"apart": {"TaBr3*": "Ta to 4 Al and 1 Ta; Br to 1 Al (×2)", "TaBr2*": "Ta to 4 Al and 1 Ta", "Br*": "Br to 2 Al"}, "along_the_path": {"before": {"eV_against_the_top_on_the_structures_mesh": -0.3, "parting_Ta1–Br3_Å": 2.79, "bonded": "Ta to 4 Al and 1 Ta; Br to 1 Al (×2)"}, "top": {"eV_against_the_top_on_the_structures_mesh": 0.0, "parting_Ta1–Br3_Å": 3.57, "bonded": "Ta to 4 Al and 1 Ta; Br to 2 Al; Br to 1 Al"}, "after": {"eV_against_the_top_on_the_structures_mesh": -0.06, "parting_Ta1–Br3_Å": 4.17, "bonded": "Ta to 5 Al and 1 Ta; Br to 2 Al; Br to 1 Al"}}, "at_the_top": {"bonds_to_the_slab_Å": {"Ta1–Ta(s)": [2.65], "Ta1–Al(s)": [2.69, 2.91, 2.92, 3.0], "Br3–Al(s)": [2.48, 2.91], "Br4–Al(s)": [2.7]}, "own_bonds_Å": {"Ta1–Br2": 2.51, "Ta1–Br4": 2.56}, "bader_charge_e": -1.51, "bader_charges_e": {"Ta1": 0.43, "Br2": -0.56, "Br3": -0.76, "Br4": -0.62}, "work_function_eV": {"clean": 4.01, "with_it": 4.51}, "d_band_centre_of_the_bonded_atoms_when_clean_eV": 0.47, "largest_move_of_a_slab_atom_Å": 0.19, "wavenumbers_cm-1": "45i 23 29 36 51 69 80 82 127 141 194 218", "structure_Å": "Ta1 0.00 0.00 1.36; Br2 1.92 -0.79 2.77; Br3 -2.57 -2.24 2.41; Br4 -1.76 1.34 2.64; Ta(s) -0.20 -0.12 -1.29; Al(s) 1.19 -2.32 0.05; Al(s) -1.57 2.07 0.05; Al(s) -1.51 -2.29 0.16; Al(s) 1.21 2.08 0.16; Al(s) -4.27 -2.28 0.05"}}, "run_times": ["a search for a fragment's poses with the learned potential PET-MAD (88 atoms): 327 s on 16 vCPUs (AMD EPYC).", "a search for a step's saddles with the learned potential PET-MAD (88 atoms): 656 s on 16 vCPUs (AMD EPYC).", "rev-vdW-DF2 search for a saddle and its ends in our DFT code, with the learned potential PET-MAD choosing the steps, 2 runs (88 atoms): 385 to 1,366 s each on 16 vCPUs (AMD EPYC, Intel Xeon).", "rev-vdW-DF2 relaxation of a slab in our DFT code (84 atoms): 35 s on 16 vCPUs (AMD EPYC).", "rev-vdW-DF2 single point on a slab in our DFT code, with a search for lower electronic states, 3 runs (84 to 88 atoms): 18 to 747 s each on 16 vCPUs (AMD EPYC, Intel Xeon).", "r²SCAN+rVV10 single point on a slab in our DFT code, with a search for lower electronic states, 2 runs (84 to 88 atoms): 126 to 244 s each on 16 vCPUs (AMD EPYC, Intel Xeon).", "optB88-vdW single point on a slab in our DFT code, with a search for lower electronic states, 2 runs (84 to 88 atoms): 29 to 68 s each on 16 vCPUs (AMD EPYC, Intel Xeon).", "RPBE single point on a slab in our DFT code, with a search for lower electronic states, 2 runs (84 to 88 atoms): 28 to 39 s each on 16 vCPUs (AMD EPYC).", "searches for saddles and their ends with a learned potential, and not DFT (88 atoms): 19 s on one shared H100.", "rev-vdW-DF2 force constants of an adsorbate by finite differences in our DFT code (88 atoms): 405 s on 16 vCPUs (AMD EPYC)."]}